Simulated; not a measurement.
{"formula": "CaCrB3O7", "space_group": "Cmme", "property": "dielectric response", "method": {"name": "r²SCAN+U (U = 1 eV on Cr) finite displacements for the vibrations and the Born charges, by forces and Berry phases, and HSE06 perturbation theory for the electronic permittivity, at 0 K, in its magnetic order", "program": "dft", "known_error": "In our tests of this method on magnetic insulators in which HSE06 gave a value, most of them with a U, the electronic permittivity was typically 5% from the measured one (12 crystals, whose mean errors reached 10%), and the static one typically 7% (15, many measured at room temperature, whose mean errors reached 21%)."}, "notes": ["Perturbation theory here doesn't take r²SCAN with spin, so the electronic permittivity is HSE06's, on the same structure.", "The indices and the reflectance, at normal incidence, hold well below the gap and above the vibrations, and the polarisability is by Clausius and Mossotti's relation. A single permittivity is a mean over directions, and the single index and the reflectance follow from the mean electronic permittivity. The principal indices are listed lowest first, and the birefringence is their spread.", "Tensors have x along a and y in the plane of a and b, and a Born tensor is that of the atom at its site's listed position, with a row for each direction of the field. An element's sites are numbered in the structure's order.", "The listed frequencies are harmonic, at Γ and transverse, with each degenerate set given once. Stability away from Γ wasn't calculated.", "The remaining notes are on the crystal's structure and ground state.", "In our tests on oxides, the gap in r²SCAN with a U missed measured ones by 0.5 eV on average, and was about as often too wide as too narrow.", "r²SCAN+U can choose the wrong magnetic order, or give one to a crystal that really has none."], "caution": "The crystal's structure or ground state is in some doubt; see the notes after the results.", "structure": {"cell": {"a": 7.925, "b": 11.839, "c": 4.483}, "sites": [["Ca", "4e", 0.25, 0.25, 0], ["Cr", "4c", 0, 0, 0], ["B", "4b", 0.25, 0, 0.5], ["B", "8m", 0, 0.1386, 0.4568], ["O", "4g", 0, 0.25, 0.3229], ["O", "8m", 0, 0.1373, 0.7671], ["O", "16o", 0.1476, 0.0742, 0.3075]], "relaxed_in": "r²SCAN+U (U = 1 eV on Cr)", "starting_structure": "a guess, made by putting other elements into another crystal's structure, and relaxing or resizing it with learned potentials"}, "values": {"static_permittivity": 11.1, "electronic_permittivity": 3.36, "ionic_permittivity": 7.74, "refractive_index": 1.83, "principal_refractive_indices": [1.773, 1.823, 1.898], "birefringence": 0.126, "reflectance_below_the_gap": 0.086, "electronic_polarisability_Å3_per_formula_unit": 11.0, "static_permittivity_tensor": [[13.2, 0, 0], [0, 10.5, 0], [0, 0, 9.58]], "electronic_permittivity_tensor": [[3.14, 0, 0], [0, 3.32, 0], [0, 0, 3.6]], "born_charges_e": [{"site": "Ca", "mean": 2.6, "tensor": [[2.77, 0, -0.13], [0, 2.83, 0], [-0.2, 0, 2.2]]}, {"site": "Cr", "mean": 3.0, "tensor": [[2.22, 0, 0], [0, 2.73, -0.11], [0, 0.03, 4.06]]}, {"site": "B1", "mean": 2.5, "tensor": [[3.06, 0, 0], [0, 1.79, 0], [0, 0, 2.63]]}, {"site": "B2", "mean": 2.56, "tensor": [[1.93, 0, 0], [0, 2.8, -0.32], [0, 0.29, 2.94]]}, {"site": "O1", "mean": -1.98, "tensor": [[-1.26, 0, 0], [0, -3.03, 0], [0, 0, -1.65]]}, {"site": "O2", "mean": -1.91, "tensor": [[-1.25, 0, 0], [0, -1.9, 0.5], [0, 0.38, -2.59]]}, {"site": "O3", "mean": -1.85, "tensor": [[-2.04, 0.36, -0.32], [0.32, -1.53, -0.03], [-0.37, -0.09, -1.98]]}], "infrared_active_frequencies_cm-1": [104, 144, 174, 183, 217, 247, 250, 270, 327, 361, 408, 413, 437, 438, 511, 518, 544, 546, 625, 632, 718, 727, 759, 794, 840, 899, 943, 968, 981, 1100, 1124, 1208], "permittivity_that_each_adds": [1.79, 0.52, 1.52, 0.28, 0.09, 0.37, 0.0, 0.02, 0.08, 0.0, 0.64, 0.01, 0.15, 0.07, 0.02, 0.07, 0.1, 0.0, 0.18, 0.05, 0.42, 0.54, 0.01, 0.0, 0.0, 0.27, 0.0, 0.09, 0.07, 0.0, 0.06, 0.32], "other_optical_frequencies_cm-1": [137, 148, 227, 254, 313, 331, 338, 345, 351, 364, 401, 430, 490, 491, 499, 519, 591, 594, 607, 633, 666, 672, 716, 727, 736, 769, 780, 821, 898, 915, 954, 962, 993, 1017, 1114, 1181, 1190], "highest_polar_longitudinal_frequency_cm-1": 1386}, "ground_state": {"method": "r²SCAN+U", "program": "dft", "energy_above_hull_meV_per_atom": 0, "magnetic_order": "ferromagnetic", "kind_of_order_is_decided_in_this_method": false}, "notes_on_the_results": {"notes": ["Of the 7.74 that the ions add to the mean permittivity, 1.79 comes from the vibration at 104 cm⁻¹ (kinetic energy 91% Ca), 1.52 from that at 174 cm⁻¹ (81% Ca and 14% O) and 0.64 from that at 408 cm⁻¹ (52% Cr and 45% O). The polar vibrations' mean frequency, weighted by what each adds and taken over inverse squares, is 171 cm⁻¹.", "The lowest optical vibration's kinetic energy is 91% Ca, and the highest one's 77% B and 22% O.", "The structure's symmetry forbids piezoelectricity.", "For comparison, the crystal was relaxed again and calculated wholly in PBEsol, with a U of 2.8 eV on Cr. Its volume there is 0.4% smaller. Its gap on the k-mesh is then 2.55 eV. That gives a mean electronic permittivity of 3.79 and a static one of 12.4, with the lowest vibration at 94 cm⁻¹. That relaxation, and any run in PBEsol with phonons or Berry phases, count in this record's times, but not in its values.", "The remaining notes are on the crystal's structure and ground state.", "The magnetic order is undecided, since the lowest states are too close to rank with confidence.", "The gap depends on the order: in r²SCAN+U and on the same k-points, another state, with opposed spins and no net moment, has a gap that is 0.41 eV wider."]}, "run_times": {"this_property": ["r²SCAN+U finite-difference Γ-point phonons with their ground state (24 atoms, 54 k-points, spin-polarised): 2.9 min on 16 vCPUs (AMD EPYC).", "r²SCAN+U single point with Berry-phase polarisation, 3 runs (24 atoms, 80 k-points, spin-polarised): 19 to 29 s each on 4 vCPUs, summing to 77 s.", "r²SCAN+U single point with Berry-phase polarisation, 21 runs (24 atoms, 80 k-points, spin-polarised): 13 to 25 s each on 16 vCPUs, summing to 5.7 min.", "HSE06 single point (24 atoms, 12 k-points, spin-polarised): 20 s on 16 vCPUs (AMD EPYC).", "HSE06 DFPT permittivity and Born charges with their ground state (24 atoms, 12 k-points, further k-points of its own for the field's response, spin-polarised): 3.0 min on 16 vCPUs (AMD EPYC).", "PBEsol+U single point (24 atoms, 54 k-points, spin-polarised): 13 s on 4 vCPUs (AMD EPYC).", "PBEsol+U single point (24 atoms, 224 k-points, spin-polarised): 12 s on 16 vCPUs (AMD EPYC).", "PBEsol+U relaxation (24 atoms, 54 k-points, spin-polarised, 6 steps): 10 s on 16 vCPUs (AMD EPYC).", "PBEsol+U single point with band energies, 2 runs (24 atoms, 224 k-points, spin-polarised): 16 s (bands at 17 k-points) and 18 s (bands at 71 k-points) on 16 vCPUs (AMD EPYC).", "PBEsol+U DFPT Γ-point phonons, permittivity and Born charges with their ground state (24 atoms, 72 k-points, further k-points of its own for the field's response, spin-polarised): 97 s on 16 vCPUs (AMD EPYC).", "Together these used 4.0 vCPU-hours."]}}